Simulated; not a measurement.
{"formula": "V5Cr4", "space_group": "I4/mmm", "property": "magnetic ground state among collinear orders", "method": {"name": "r²SCAN", "program": "dft", "known_error": "On metals of V to Ni other than oxides and halides in our tests, it told rightly whether a magnet has a net moment or is an antiferromagnet in 82 of 96, made strong magnets' net moments 14% too large on average, and gave moments to 13 of 22 that have no magnetic order. Its competing phases and elements may have used any of our builds. Put on one zero, their energies agreed within 0.13 meV per atom in nine of ten, but about one magnetic run in fifty ended in another state."}, "notes": ["The moments are spins alone, and a site's is that within a sphere whose radius is about 0.4 of its atom's shortest bond.", "A label such as V1 counts that element's sites, in the structure's order.", "r²SCAN puts the magnetic metals Cr, Fe and Co too low in energy beside many of their compounds, so one that has been made can seem unstable, most of all where that element is among its competing phases.", "Plain r²SCAN's moments in the antiferromagnetic metals that we tested were about right where the measured ones are large, but 1 to 2 μB too high where those are about 2 μB or less. Plain r²SCAN also gives moments, small or large, to many metals that have no magnetic order."], "caution": "Some of these results are doubtful; see the notes after them.", "structure": {"cell": {"a": 8.798, "c": 2.925}, "sites": [["V", "2a", 0, 0, 0], ["V", "8i", 0.3263, 0, 0], ["Cr", "8h", 0.3321, 0.3321, 0]], "relaxed_in": "r²SCAN", "starting_structure": "a calculated one from the Alexandria database"}, "values": {"magnetic_order": "antiferromagnetic", "kind_of_order_is_decided_in_this_method": true, "net_moment_μB_per_formula_unit": 0.0, "site_moments_μB": {"V1": [0.71, -0.71], "V2": [0.6, -0.6], "Cr": [1.26, -1.26]}, "list_of_orders": [{"order": "the ground state's order (spins opposed in all of the Cr–Cr pairs at 2.47 Å, all of the Cr–V1 pairs at 2.54 Å and all of the V2–V2 pairs at 2.60 Å)", "energy_meV_per_magnetic_atom": -4.5}, {"order": "spins opposed in all of the Cr–Cr pairs at 2.47 Å (0.3 μB on only 2/5 of the V and 0.5 μB on Cr)", "energy_meV_per_magnetic_atom": -0.4}, {"order": "spins opposed in all of the Cr–Cr pairs at 2.47 Å and half of the V2–V2 pairs at 2.60 Å (0.2 μB on only 4/5 of the V and 0.5 μB on only half of the Cr)", "energy_meV_per_magnetic_atom": -0.2}, {"order": "no moments", "energy_meV_per_magnetic_atom": 0}]}, "ground_state": {"method": "r²SCAN", "program": "dft", "energy_above_hull_meV_per_atom": 37}, "notes_on_the_results": {"notes": ["By their coarse meshes of k-points, the list's energies can be several meV off.", "Spins are opposed in all of the Cr–V2 pairs at 2.50 Å and in all of the Cr–Cr pairs at 2.51 Å. The spins form alternating (001) layers, 1.5 Å apart.", "This is the lowest state found from 61 collinear starts. The list's distances and energies, per V or Cr atom, are from rougher runs with fewer k-points, on the structure relaxed from parallel spins. With the two compared states relaxed and with the full k-points, this state lies 7.8 meV per V or Cr atom below the state without moments."]}}